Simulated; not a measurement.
{"formula": "AgPaS3", "space_group": "Pmc2_1", "property": "plasma frequency and Fermi velocity", "method": {"name": "r²SCAN", "program": "The DFT code and BoltzTraP2 26.3.1", "known_error": "In our tests on 28 metals, its plasma frequencies missed the measured ones by 13% in the median and were mostly too high, most of all in the magnets Fe and FeSn, at 1.7 and 2.6 times the measured."}, "notes": ["BoltzTraP2 interpolated the bands from 430 irreducible k-points. The sums over the Fermi surface are at 300 K, without spin–orbit coupling. The plasma frequency is Drude's, unscreened. All electrons are taken to have one mean free path λ, which isn't calculated. Correlations that make electrons heavier are left out.", "In reality an actinide's 5f bands are much changed by spin–orbit coupling and by correlation, which are left out, so these figures are only a rough guide wherever those bands reach the Fermi level.", "The remaining notes are on the crystal's structure and ground state.", "Few compounds of Pa have been made, so a missing competing phase is likelier than usual.", "r²SCAN puts Cu's and Ag's filled d levels too high, so such a compound's gap is typically 0.6 to 1.1 eV too narrow, and can close."], "caution": "Some of these results are doubtful; see the notes after them.", "values": {"plasma_frequency_eV": 0.23, "rms_fermi_velocity_1e5_m_per_s": 1.32, "resistivity_times_mean_free_path_1e-16_ohm_m2": null, "lowest_plasma_frequency_eV": 0.15, "highest_plasma_frequency_eV": 0.26, "resistivity_times_mean_free_path_along_best_axis_1e-16_ohm_m2": null, "resistivity_times_mean_free_path_along_worst_axis_1e-16_ohm_m2": null}, "structure": {"cell": {"a": 3.928, "b": 8.344, "c": 6.695}, "sites": [["Ag", "2a", 0, 0.1366, 0], ["Pa", "2b", 0.5, 0.3716, 0.4449], ["S", "2a", 0, 0.1514, 0.3865], ["S", "2a", 0, 0.4663, 0.1406], ["S", "2b", 0.5, 0.2691, 0.808]], "relaxed_in": "r²SCAN", "starting_structure": "a calculated one from the Alexandria database"}, "ground_state": {"method": "r²SCAN", "program": "dft", "energy_above_hull_meV_per_atom": 103, "magnetic_order": "none"}, "notes_on_the_results": {"notes": ["The plasma frequency is 0.26 eV along c, 0.25 along b and 0.15 along a, with a root mean square of 0.23. On their own k-mesh, these sums have 0.024 states per eV and atom at the Fermi level.", "The resistivity times λ is 1100 × 10⁻¹⁶ Ω m² along c, 1100 along b and 2800 along a, with a harmonic mean of 1400. A product of over 999 isn't given as a value, since it is only rough, and the k-mesh's noise can make it far too low.", "A plasma frequency under 0.2 eV may be mostly the k-mesh's noise.", "In this method it has few carriers, whose number rests on a slight overlap of the bands, so these figures are only rough.", "The remaining notes are on the crystal's structure and ground state.", "The crystal lies 103 meV per atom above another structure of this formula, one from our own calculations in space group Cmcm."]}, "run_times": {"this_property": ["r²SCAN single point with band energies, 5 runs (10 atoms, 200 k-points): from 6 s (bands at 69 k-points) to 12 s (bands at 430 k-points) on 16 vCPUs (AMD EPYC), summing to 49 s.", "BoltzTraP2, band interpolation and Boltzmann transport, 3 runs (10 atoms, 3 bands): from 3 s (69 irreducible k-points) to 3 s (430 irreducible k-points) on 4 vCPUs (AMD EPYC), summing to 9 s.", "Together these used 14 vCPU-minutes."]}}